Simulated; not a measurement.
{"formula": "ScTaSn", "space_group": "P4/nmm", "property": "magnetic ordering temperature, exchange couplings and magnons", "method": {"name": "r²SCAN linear response, with a classical Monte Carlo", "program": "The DFT code and UppASD 6.0.2"}, "notes": ["The spins are turned slightly, with all the electrons free to relax, and the energy is mapped on E = −Σ J e·e over pairs of unit vectors, so a positive J favours parallel spins.", "The Curie–Weiss temperature is much rougher than an ordering temperature, and can have the wrong sign where couplings compete.", "A coupling's neighbours are the number of such pairs that an atom of its first site has, on average.", "The values leave out spin–orbit coupling."], "caution": "Some of these results are doubtful; see the notes after them.", "structure": {"origin_choice": 2, "cell": {"a": 4.094, "c": 7.704}, "sites": [["Sc", "2c", 0.25, 0.25, 0.3384], ["Ta", "2a", 0.75, 0.25, 0], ["Sn", "2c", 0.25, 0.25, 0.7281]], "relaxed_in": "r²SCAN", "starting_structure": "a calculated one from the Alexandria database"}, "values": {"curie_temperature_K": 74, "mean_field_temperature_K": 120, "curie_weiss_temperature_K": 120, "model_keeps_the_order": true, "magnon_bandwidth_meV": 223, "mean_spins_with_what_they_induce_μB": {"Sc": 0.4}, "chief_couplings": [{"pair": "Sc–Sc", "distance_Å": 3.82, "neighbours": 4, "J_meV": 5.74}, {"pair": "Sc–Sc", "distance_Å": 4.09, "neighbours": 4, "J_meV": 2.07}, {"pair": "Sc–Sc", "distance_Å": 5.79, "neighbours": 4, "J_meV": 0.35}, {"pair": "Sc–Sc", "distance_Å": 6.94, "neighbours": 8, "J_meV": -0.1}, {"pair": "Sc–Sc", "distance_Å": 8.31, "neighbours": 8, "J_meV": 0.1}, {"pair": "Sc–Sc", "distance_Å": 9.15, "neighbours": 8, "J_meV": -0.19}]}, "ground_state": {"method": "r²SCAN", "program": "dft", "energy_above_hull_meV_per_atom": 55, "magnetic_order": "ferromagnetic", "kind_of_order_is_decided_in_this_method": false}, "notes_on_the_results": {"notes": ["No d or f shell in it has a moment of over 0.25 μB, so the model takes the atoms with the largest moments for its spins. Such moments needn't act as rigid spins, so its temperatures may be far off.", "In this calculation it is a metal.", "All of one atom's couplings add up to: Sc +31.0 meV. The model fades them out between 12 and 24 Å, and each sum is of the faded ones, though the chief couplings are given whole.", "In the model this order is stable against every small turn, so no spiral, canting or other order lies lower.", "Moments this small change their size as they turn, which the model leaves out, so the temperatures may be wrong by a factor of two or more.", "The magnons are from linear spin-wave theory without anisotropy, and the stiffness D of ħω = Dq² is 321 meV Å², the geometric mean of three principal values that run from 250 to 510. That is an exchange stiffness A of 0.80 pJ/m. But the long waves depend too much on distant couplings for that to be given as a value. The higher magnons would be broadened by the electrons' spin flips. The model holds these small moments at a fixed size, so its magnons may be far off.", "The response is on a k-mesh of 864 points, with a smearing of 0.1 eV.", "A metal's distant couplings converge slowly. In our test on 142 metals of up to 16 atoms, by the force theorem, a k-mesh 1.5 times as fine, with the couplings faded out by 36 Å, changed the mean-field temperature by a median 1%. It changed those stiffnesses and magnon speeds that we would give as values by a median 3%, and one in ten by over 14%, and it reversed the order's stability against small turns in 9 of the metals.", "The remaining notes are on the crystal's structure and ground state.", "The magnetic order is undecided, since the lowest states are too close to rank with confidence. DFT often gives a metal weak moments that the real one lacks, so this one's may not be real."]}, "run_times": {"this_property": ["r²SCAN single point (6 atoms, 128 k-points, spin-polarised, light settings): 12 s on 4 vCPUs (Intel Xeon).", "r²SCAN single point with exchange couplings (6 atoms, 864 k-points, spin-polarised): 7.2 min on 8 vCPUs (Intel Xeon).", "UppASD, classical Heisenberg Monte Carlo temperature scan with the model's ground state and spin waves (2 spins and 930 couplings per cell, supercells of some thousands of spins): 5.0 min on 2 vCPUs (AMD EPYC).", "Together these used 69 vCPU-minutes."]}}